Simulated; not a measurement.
{"formula": "Mo2MnGaN", "space_group": "P4/mmm", "property": "orbital make-up of the electronic states", "method": {"name": "r²SCAN, with Löwdin's projections of the states", "program": "our DFT code", "known_error": "In our tests on 61 crystals, our DFT code and VASP agreed within 0.05 eV on a centre and 1 point on a share nine times in ten, but another choice of orbitals often changes a share by 10 to 60% of itself, and typically moves a centre by 0.1 eV, or by 0.3 for an early metal's d and 0.7 for a metal's p."}, "notes": ["Our DFT code projects the states on free atoms' orbitals, made orthogonal by Löwdin's method, and our own script averages over energy, so counts and shares are approximate.", "A shell's centre is the mean energy of the middle 80% of its filled states, over all its element's atoms, and its marks are the means around their 10% and 90% points. Its count includes its share of the bonds, so a formally empty shell has one too.", "What a shell has below the lowest energy that is counted, as in the 2s bands of N, O and F, is left out, so its count can be short.", "Energies are from the Fermi level, and states are counted down to −12 eV, or −17 for Ga 4s. A shell may have gaps between its marks, so its centre is a mean and needn't be a level. Weight in a distant band can pull a mark far out, and the centre too.", "Densities of states are of both spins, and are converged to about 5%, except beside narrow peaks and in dips. Those at the Fermi level are averaged over about 0.1 eV, so beside a steep edge they take in its tail.", "The rest of the states lies in shells that aren't named, such as most elements' outer s, or in no orbital, as between the atoms. Most metals' empty p shells aren't projected on, so their neighbours' counts and shares take in part of that weight.", "The remaining notes are on the crystal's structure and ground state.", "r²SCAN can give a metal moments that are too large, or that the real one lacks, and can choose the wrong order."], "values": {"filled_shells": {"Mo 4d": {"electrons_per_atom": 5.1, "centre_eV": -2.74, "lower_mark_eV": -7.0, "upper_mark_eV": -0.5}, "Mn 3d": {"electrons_per_atom": 5.6, "centre_eV": -2.9, "lower_mark_eV": -5.8, "upper_mark_eV": -1.0}, "Ga 4s": {"electrons_per_atom": 1.1, "centre_eV": -7.66, "lower_mark_eV": -8.7, "upper_mark_eV": -4.8}, "Ga 4p": {"electrons_per_atom": 2.3, "centre_eV": -3.46, "lower_mark_eV": -5.6, "upper_mark_eV": -1.2}, "N 2p": {"electrons_per_atom": 4.1, "centre_eV": -6.76, "lower_mark_eV": -8.4, "upper_mark_eV": -3.6}}, "states_at_the_fermi_level_per_eV_per_atom": 0.52, "mean_states_per_eV_per_atom_in_ranges_from_the_fermi_level": {"−1.5 to 0 eV": 0.7, "−0.3 to 0 eV": 0.53, "0 to 0.3 eV": 0.57, "0 to 1.5 eV": 0.66}, "shares_at_the_fermi_level_percent": {"Mo 4d": 68, "Mn 3d": 18, "Ga 4p": 6, "N 2p": 2, "Ga 4s": 1, "the rest": 6}, "states_at_the_fermi_level_per_eV_per_atom_of_its_element": {"Mo 4d": 0.89, "Mn 3d": 0.46, "Ga 4s": 0.018, "Ga 4p": 0.16, "N 2p": 0.048}}, "structure": {"cell": {"a": 4.133, "c": 3.823}, "sites": [["Mo", "2e", 0, 0.5, 0.5], ["Mn", "1a", 0, 0, 0], ["Ga", "1c", 0.5, 0.5, 0], ["N", "1b", 0, 0, 0.5]], "relaxed_in": "r²SCAN", "starting_structure": "a calculated one from the Alexandria database"}, "ground_state": {"method": "r²SCAN", "program": "our DFT code", "energy_above_hull_meV_per_atom": 128, "magnetic_order": "ferromagnetic"}, "notes_on_the_results": {"notes": ["Within 1.5 eV of the Fermi level the density of states, per eV and atom and averaged over about 0.1 eV, is highest (1.16) at −1.15 eV. It stays above half of that from −1.73 to −0.83 eV, which reaches beyond those 1.5 eV. Within 1.5 eV of the Fermi level it is lowest (0.52) at −0.05 eV."]}, "run_times": {"this_property": ["Our DFT code, r²SCAN single point with density of states (5 atoms, 9×9×9 k-mesh, 4,352-point k-mesh for the density of states, spin-polarised): 21 s on 16 vCPUs (AMD EPYC)."]}}